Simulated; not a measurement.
{"formula": "PbSCl", "space_group": "C2/m", "property": "effective masses", "method": {"name": "r²SCAN+rVV10 without spin–orbit coupling or phonons, as the bare bands' conductivity masses, averaged over each edge's carriers at 300 K", "program": "The DFT code and BoltzTraP2 26.3.1", "known_error": "Without spin–orbit coupling, masses in compounds of Tl, Pb, Bi, Po or At can be far off, and in our tests on two lead chalcogenides were about four times the measured ones or more."}, "notes": ["A carrier's mass is the harmonic mean over directions.", "The distance to the next band is the least at one k-point, among the states within 0.1 eV of the edge.", "Spin–orbit coupling on its heavy atoms can change the masses markedly.", "Coordinates of k are in the reciprocal axes of the conventional cell.", "The remaining notes are on the crystal's structure and ground state.", "Without spin–orbit coupling, the gap in r²SCAN+rVV10 of a compound of Pb, Bi or Po can be far wider than the real one, as it is in PbTe and Bi₂Te₃.", "With spin–orbit coupling a gap in r²SCAN+rVV10 is usually too narrow, so it needn't be nearer the real one than the gap without."], "structure": {"cell": {"a": 9.436, "b": 4.451, "c": 7.95, "beta": 95.44}, "sites": [["Pb", "4i", 0.1734, 0, 0.249], ["S", "4i", 0.3976, 0, 0.535], ["Cl", "4i", 0.137, 0, 0.8456]], "relaxed_in": "r²SCAN+rVV10", "starting_structure": "a calculated one, made by putting other elements into a structure from the Materials Project or the Crystallography Open Database and relaxing it with the learned potential PET-OMat"}, "values": {"electron_mass_mₑ": 0.75, "electron_masses_by_direction_mₑ": {"at 9° from the normal to the ab plane": 0.64, "at 9° from a": 0.8, "along b": 0.85}, "electron_density_of_states_mass_mₑ": 1.6, "effective_density_of_conduction_states_at_300_K_per_cm3": 4.9e+19, "conduction_bottom_at": "near k = (0.89, 0, 0.37)", "distance_to_the_next_conduction_band_eV": 0.09, "hole_mass_mₑ": 0.77, "hole_masses_by_direction_mₑ": {"at 2° from the normal to the bc plane": 0.42, "along b": 1.2, "at 2° from c": 1.4}, "hole_density_of_states_mass_mₑ": 0.91, "effective_density_of_valence_states_at_300_K_per_cm3": 2.2e+19, "valence_top_at": "zone-boundary point k = (1, 0, −0.5)", "distance_to_the_next_valence_band_eV": 0.56}, "ground_state": {"method": "r²SCAN+rVV10", "program": "dft", "energy_above_hull_meV_per_atom": 36, "magnetic_order": "none"}, "run_times": {"this_property": ["r²SCAN+rVV10 single point with band energies, 2 runs (6 atoms, 60 k-points): 7 s (bands at 1 k-point) and 17 s (bands at 105 k-points) on 4 vCPUs (Intel Xeon).", "r²SCAN+rVV10 single point with band energies, 4 runs (6 atoms, 60 k-points): from 6 s (bands at 273 k-points) to 8 s (bands at 320 k-points) on 16 vCPUs, summing to 28 s.", "BoltzTraP2, band interpolation and Boltzmann transport (6 atoms, 3 bands, 598 irreducible k-points): 8 s on 4 vCPUs (AMD EPYC).", "Together these used 9.6 vCPU-minutes."]}}